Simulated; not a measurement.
{"formula": "La3SbAs", "space_group": "Pnma", "property": "orbital make-up of the electronic states", "method": {"name": "r²SCAN+rVV10, with Löwdin's projections of the states", "program": "our DFT code", "known_error": "In our tests on 61 crystals, our DFT code and VASP agreed within 0.05 eV on a centre and 1 point on a share nine times in ten, but another choice of orbitals often changes a share by 10 to 60% of itself, and typically moves a centre by 0.1 eV, or by 0.3 for an early metal's d and 0.7 for a metal's p."}, "notes": ["Our DFT code projects the states on free atoms' orbitals, made orthogonal by Löwdin's method, and our own script averages over energy, so counts and shares are approximate.", "A shell's centre is the mean energy of the middle 80% of its filled states, over all its element's atoms, and its marks are the means around their 10% and 90% points. Its count includes its share of the bonds, so a formally empty shell has one too.", "Energies are from the Fermi level, and states are counted down to −12 eV, or −17 for La 5d, Sb 5s, Sb 5p, As 4s and As 4p. A shell may have gaps between its marks, so its centre is a mean and needn't be a level. Weight in a distant band can pull a mark far out, and the centre too.", "Densities of states are of both spins, and are converged to about 5%, except beside narrow peaks and in dips. Those at the Fermi level are averaged over about 0.1 eV, so beside a steep edge they take in its tail.", "The rest of the states lies in shells that aren't named, such as most elements' outer s, or in no orbital, as between the atoms. Most metals' empty p shells aren't projected on, so their neighbours' counts and shares take in part of that weight.", "The d shell of La is wide enough to take in part of the neighbours' states, so its weight in the filled states and at the Fermi level can be too high.", "The f shell of La is empty in the free atom, so its count is mixed in from other states, and its weight in the filled states and at the Fermi level depends much on the projection.", "These states are calculated without spin–orbit coupling, which would split Sb 5p."], "caution": "The crystal's structure or ground state is in some doubt; see the notes after the results.", "structure": {"cell": {"a": 8.538, "b": 4.455, "c": 16.742}, "sites": [["La", "4c", 0.0028, 0.25, 0.104], ["La", "4c", 0.1384, 0.25, 0.5512], ["La", "4c", 0.339, 0.25, 0.787], ["Sb", "4c", 0.3733, 0.25, 0.1999], ["As", "4c", 0.2186, 0.25, 0.9557]], "relaxed_in": "r²SCAN+rVV10", "starting_structure": "a calculated one from the Alexandria database"}, "values": {"filled_shells": {"La 5d": {"electrons_per_atom": 2.2, "centre_eV": -2.0, "lower_mark_eV": null, "upper_mark_eV": -0.3}, "La 4f": {"electrons_per_atom": 0.1, "centre_eV": -1.87, "lower_mark_eV": -4.5, "upper_mark_eV": -0.2}, "Sb 5s": {"electrons_per_atom": 1.5, "centre_eV": -9.34, "lower_mark_eV": -9.6, "upper_mark_eV": -9.1}, "Sb 5p": {"electrons_per_atom": 3.7, "centre_eV": -2.59, "lower_mark_eV": -3.6, "upper_mark_eV": -1.9}, "As 4s": {"electrons_per_atom": 1.5, "centre_eV": -10.64, "lower_mark_eV": -10.8, "upper_mark_eV": -10.5}, "As 4p": {"electrons_per_atom": 3.7, "centre_eV": -2.78, "lower_mark_eV": -3.6, "upper_mark_eV": -2.1}}, "states_at_the_fermi_level_per_eV_per_atom": 0.42, "mean_states_per_eV_per_atom_in_ranges_from_the_fermi_level": {"−1.5 to 0 eV": 0.41, "−0.3 to 0 eV": 0.54, "0 to 0.3 eV": 0.88, "0 to 1.5 eV": 1.18}, "shares_at_the_fermi_level_percent": {"La 5d": 80, "La 4f": 8, "As 4p": 2, "Sb 5p": 2, "the rest": 7}, "states_at_the_fermi_level_per_eV_per_atom_of_its_element": {"La 5d": 0.55, "La 4f": 0.056, "Sb 5s": 0.005, "Sb 5p": 0.05, "As 4s": 0.007, "As 4p": 0.05}}, "ground_state": {"method": "r²SCAN+rVV10", "program": "our DFT code", "energy_above_hull_meV_per_atom": 46, "magnetic_order": "antiferromagnetic", "kind_of_order_is_decided_in_this_method": false}, "notes_on_the_results": {"notes": ["Part of La 5d lies far down, among the s bands, which pull its lower mark down to −6.2 eV, so that isn't given as a value.", "Within 1.5 eV of the Fermi level the density of states, per eV and atom and averaged over about 0.1 eV, is highest (2.74) at the upper end of that range. Within 1.5 eV of the Fermi level it is lowest (0.012) at −1.25 eV.", "The remaining notes are on the crystal's structure and ground state.", "The magnetic order is undecided, since the lowest states are too close to rank with confidence. Only some starts reach its moments, and DFT often gives such a metal moments that the real one lacks, so this one's may not be real."]}, "run_times": {"this_property": ["Our DFT code, r²SCAN+rVV10 single point with density of states (20 atoms, 96 k-points, 480-point k-mesh for the density of states, spin-polarised): 17 min on 16 vCPUs (AMD EPYC)."]}}